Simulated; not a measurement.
{"formula": "BaCaSb4", "space_group": "Pm", "property": "surface energy and work function", "of": {"face": "(1 0 -2)", "terminations": ["half a plane of Sb, with Sb at 1.94 Å and CaSb at 2.35 Å beneath it as cut", "half a plane of Sb, with Sb at 0.14 Å and Ba at 0.40 Å beneath it as cut"]}, "method": {"name": "r²SCAN+rVV10 on a slab", "program": "dft", "known_error": "In our r²SCAN tests, work functions were 0.2 eV too low on average and up to 0.7 (37 faces of 16 crystals), and five elements' mean surface energies within 21% of measurement; compounds' are untested."}, "notes": ["Those differ slightly, which adds to the error of any difference between the runs, and can by itself fail a check.", "The surface stress is rough: in our test on one face of a metal, it went from 0.8 to 1.9 N/m with the mesh and the thickness.", "The cut leaves half of one plane on each side, and a face that ends in a whole plane can have very different values.", "The slab's two sides differ, so its energy and stress are their means, and any pair of numbers is in the order of the terminations.", "The slab is bare and stoichiometric. A learned potential (PET-OMat) chose its cut and starting positions, from which r²SCAN+rVV10 relaxed it, with its middle held. A reconstruction may have been missed, and no other thickness was tried.", "The values leave out spin–orbit coupling."], "caution": "The crystal's structure or ground state is in some doubt; see the notes after the results.", "values": {"mean_surface_energy_J_per_m2": 0.57, "work_function_eV": [3.95, 3.58], "mean_tensile_surface_stress_averaged_over_directions_N_per_m": 0.7, "outer_atoms_move_out_from_slab_middle_A": [{"Sb": -0.34}, {"Sb": 0.04}]}, "structure": {"cell": {"a": 4.88, "b": 4.291, "c": 9.515, "beta": 104.35}, "sites": [["Ba", "1a", 0, 0, 0], ["Ca", "1b", 0.1317, 0.5, 0.4329], ["Sb", "1a", 0.3671, 0, 0.7179], ["Sb", "1a", 0.601, 0, 0.3536], ["Sb", "1b", 0.5706, 0.5, 0.1421], ["Sb", "1b", 0.7432, 0.5, 0.6797]], "relaxed_in": "r²SCAN+rVV10", "starting_structure": "a calculated one from the Open Quantum Materials Database", "slab": {"atoms": 48, "thickness_A": 15.2, "surface_cell": {"a": 8.58, "b": 11.82, "gamma": 90.0}}}, "ground_state": {"method": "r²SCAN+rVV10", "program": "dft", "energy_above_hull_meV_per_atom": 20, "magnetic_order": "none"}, "notes_on_the_results": {"notes": ["The cut breaks 6.9 Ba–Sb (3.50 to 3.88 Å), 5.9 Ca–Sb (3.30 to 3.36 Å) and 2.0 Sb–Sb (2.92 Å) bonds per nm², besides 2.0 Ca–Sb (3.90 Å) contacts, for the two new faces together.", "Another cut of this face gives 0.49 J/m², as the mean of its two sides.", "The remaining notes are on the crystal's structure and ground state.", "The ground state's bands, in r²SCAN+rVV10, touch or overlap only slightly, and that functional can close a real gap."]}, "run_times": {"this_property": ["The learned potential PET-OMat, first guess at the structure, which DFT may not use (6 atoms): 8 s on 4 vCPUs (AMD EPYC).", "The learned potential PET-OMat, screening and relaxations of candidate slabs, 3 runs (at most 128 atoms): from 25 s (1 face) to 3.5 min (15 faces) on 16 vCPUs, summing to 4.4 min.", "r²SCAN+rVV10 relaxation in a fixed cell, 4 runs (cell with vacuum): from 41 s (12 atoms, 72 k-points, 6 steps) to 4.7 min (48 atoms, 20 k-points, 8 steps) on 16 vCPUs (Intel Xeon), summing to 8.4 min.", "r²SCAN+rVV10 single point, 6 runs: from 23 s (6 atoms, 1,170 k-points) to 3.0 min (48 atoms, 35 k-points, cell with vacuum) on 16 vCPUs, summing to 6.3 min.", "r²SCAN+rVV10 single point, 3 runs: from 45 s (6 atoms, 1,092 k-points) to 1.8 min (12 atoms, 648 k-points) on 4 vCPUs (Intel Xeon 6975P-C), summing to 4.0 min.", "r²SCAN+rVV10 relaxation in a fixed cell (24 atoms, 36 k-points, cell with vacuum, 5 steps): 13 min on 16 vCPUs (Intel Xeon).", "r²SCAN+rVV10 single point (24 atoms, 81 k-points, cell with vacuum): 4.3 min on 16 vCPUs (Intel Xeon).", "Together these used 10 vCPU-hours.", "These runs were for 5 cuts of its faces together."]}}